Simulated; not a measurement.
{"formula": "NiPt2", "space_group": "Pnma", "property": "plasma frequency and Fermi velocity", "method": {"name": "r²SCAN", "program": "The DFT code and BoltzTraP2 26.3.1", "known_error": "In our tests on 28 metals, its plasma frequencies missed the measured ones by 13% in the median and were mostly too high, most of all in the magnets Fe and FeSn, at 1.7 and 2.6 times the measured."}, "notes": ["BoltzTraP2 interpolated the bands from 1428 irreducible k-points. The sums over the Fermi surface are at 300 K, without spin–orbit coupling. The plasma frequency is Drude's, unscreened. All electrons are taken to have one mean free path λ, which isn't calculated. Correlations that make electrons heavier are left out.", "These are the figures of the magnetic order that is given, and can change much with that order.", "The remaining notes are on the crystal's structure and ground state.", "r²SCAN can give a metal moments that are too large, or that the real one lacks, and can choose the wrong order."], "caution": "The crystal's structure or ground state is in some doubt; see the notes after the results.", "values": {"plasma_frequency_eV": 4.38, "rms_fermi_velocity_1e5_m_per_s": 3.41, "resistivity_times_mean_free_path_1e-16_ohm_m2": 10.2, "lowest_plasma_frequency_eV": 4.19, "highest_plasma_frequency_eV": 4.64, "resistivity_times_mean_free_path_along_best_axis_1e-16_ohm_m2": 9.38, "resistivity_times_mean_free_path_along_worst_axis_1e-16_ohm_m2": 11.6, "spin_polarisation_of_current_percent": 17}, "structure": {"cell": {"a": 5.41, "b": 3.86, "c": 8.048}, "sites": [["Ni", "4c", 0.1316, 0.25, 0.0867], ["Pt", "4c", 0.1084, 0.25, 0.7624], ["Pt", "4c", 0.1338, 0.25, 0.4187]], "relaxed_in": "r²SCAN", "starting_structure": "a calculated one from the Alexandria database"}, "ground_state": {"method": "r²SCAN", "program": "dft", "energy_above_hull_meV_per_atom": 23, "magnetic_order": "ferromagnetic"}, "notes_on_the_results": {"notes": ["The plasma frequency is 4.64 eV along a, 4.31 along b and 4.19 along c, with a root mean square of 4.38.", "The resistivity times λ is 9.38 × 10⁻¹⁶ Ω m² along b, 9.71 along a and 11.6 along c, with a harmonic mean of 10.2.", "The mean plasma frequency is 3.36 eV for the majority spin and 2.82 eV for the minority spin, which add in squares. In these sums the two spins have 0.28 and 0.60 states per eV and atom, with root-mean-square velocities of 4.62 and 2.66 × 10⁵ m/s. With one relaxation time, the current's spin polarisation is 17%, in favour of the majority spin.", "The remaining notes are on the crystal's structure and ground state.", "The crystal lies 23 meV per atom above another structure of this formula, one from Alexandria in space group I4/mmm."]}, "run_times": {"this_property": ["r²SCAN single point with band energies, 12 runs (12 atoms, 528 k-points, spin-polarised): from 30 s (bands at 90 k-points) to 60 s (bands at 320 k-points) on 16 vCPUs (AMD EPYC), summing to 8.2 min.", "BoltzTraP2, band interpolation and Boltzmann transport, 4 runs (12 atoms): from 16 s (26 bands, 90 irreducible k-points) to 28 s (26 bands, 1,428 irreducible k-points) on 4 vCPUs (Intel Xeon), summing to 76 s.", "Together these used 2.3 vCPU-hours."]}}